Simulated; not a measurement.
{"material": "amorphous SiO₂/largely crystalline HfO₂ with an oxide layer of 50% Ge and 50% La", "family": "dipole layers between amorphous silica and largely crystalline hafnia", "design": {"dopant": "Ge", "codopant": "La", "share": 50}, "added_cations_1e14_per_cm2": {"Ge": 3.63, "La": 3.63}, "method": "Learned potentials made this structure. NEP89 quenched the two films, and PET-MAD relaxed them, and then, with every mass set to 25 u, melted the middle of the stack at 5000 K, held it at 3200 K for 4.5 ps, cooled it to 1400 K in 9 ps and then to 100 K, and relaxed it. r²SCAN at 500 eV (PAW, Γ point, dipole correction) then relaxed it for up to 12 steps, towards 0.12 eV/Å. Atoms tagged 0 stayed where the potentials put them, and those tagged 2 moved as one body. The undoped stacks' and crystalline oxides' values were calculated beforehand in the DFT code, with the same PAW files. A threshold shift is the vacuum step of a blank, which is the same stack with a layer of HfO₂, less this stack's.", "check_against_measurements": "This method missed its check: for six elements, differences between mean shifts were 0.32 V off, where 0.25 was allowed and predicting no change gives 0.44. That supports a large change's direction, and not its size. The other quantities are unchecked. No measured shift was compared for Ge.", "limits": "There is no silicon channel, gate metal or fixed charge, and the layer was put at the interface by hand. The potentials have no explicit long-range electrostatics. PET-MAD's energies favour large dipoles more than r²SCAN's do, so it probably exaggerates differences between layers. The slab's free faces can set its gap. The melt's height is fixed by an assumed volume for each oxide, which the added thickness mostly repeats.", "note": "This is one small glass. Its step scatters from glass to glass by 0.6 to 1.2 V, depending on the layer, so only the mean of many is a prediction. A state's shares are as the DFT code divides it among the atoms, and another division would give other shares.", "zero_of_the_shifts": "The blank only adds HfO₂ to HfO₂, which should shift nothing, yet its vacuum step lies 0.26 ± 0.05 V from that of the stack with no layer, for an unknown cause. So the zero of these shifts is unsure by about that much, and those from the blank were mostly more negative than the measured ones.", "threshold_shift_of_all_cells_V": {"mean": -0.325, "standard_error": 0.071, "cells": 128, "mean_from_the_stack_with_no_layer": -0.06}, "r2SCAN": {"vacuum_step_hafnia_less_silica_eV": -0.828, "slab_gap_eV": 3.962, "highest_filled_state_shares": {"O": 0.95, "Si": 0.01, "Hf": 0.02, "La": 0.01, "Ge": 0.01}, "lowest_empty_state_shares": {"O": 0.62, "Si": 0.13, "Hf": 0.0, "La": 0.01, "Ge": 0.23}, "threshold_shift_V": -0.634, "largest_force_left_eV_per_angstrom": 0.786, "dopants": {"Ge": {"effective_coordination_number": 3.94, "oxygen_bond_angstrom": 1.761, "share_of_its_oxygens_on_Si": 0.44, "share_of_its_oxygens_on_Hf": 0.31}, "La": {"effective_coordination_number": 4.57, "oxygen_bond_angstrom": 2.388, "share_of_its_oxygens_on_Si": 0.42, "share_of_its_oxygens_on_Hf": 0.58}}, "Si_O_Si_bridges": 39, "oxygens_on_one_Si": 18, "O_O_bonds": 0}, "structure_from_the_learned_potentials": {"cell_angstrom": [10.5, 10.5, 29.0], "elements": "O Si O O O O O O O O O O O Si Si Si O O Si Si O O O O Si Si O Si Si O Si O Si O O O O Si O Si Si O O O Si O O O O O Si O O O O O O O Si O Si O Si O O Si Si Si Si O O O Hf O O Hf Hf O O O O O O O O O O O O Hf O O O Hf O Hf O O O O O O Hf O Hf O O Hf Hf Hf O O Hf O O O Hf Hf O O O O Hf O Hf Hf O Hf O Hf O Hf O O Hf Hf O O O Hf O O O Hf O O La O O La O Ge O Ge La Ge O O O La O Ge O O O O", "tags": "0110011100010000110011011111000110010011100000101001011000011110001100111112112222211121222111121121222111221121222211221121212211222112221112121111111111111111111111", "positions_angstrom": [[9.02, 7.674, 5.898], [9.158, 9.092, 16.532], [3.389, 7.436, 10.484], [6.569, 7.898, 8.508], [5.704, 0.952, 7.55], [3.882, 3.464, 13.842], [4.285, 5.882, 12.754], [2.542, 1.94, 9.177], [7.184, 9.766, 5.96], [5.627, 4.313, 5.332], [6.888, 3.154, 7.217], [1.17, 3.153, 11.131], [9.786, 10.264, 5.858], [10.114, 6.482, 6.236], [3.222, 9.884, 6.178], [6.782, 3.162, 5.589], [10.13, 8.066, 12.558], [2.758, 9.594, 12.682], [4.653, 4.762, 6.598], [9.652, 3.538, 5.873], [5.559, 5.699, 10.178], [0.799, 8.078, 10.088], [3.261, 10.345, 7.73], [5.873, 2.914, 9.58], [4.996, 4.503, 13.38], [1.946, 7.028, 9.787], [2.428, 10.087, 10.15], [10.046, 8.551, 11.015], [9.175, 4.836, 8.495], [6.327, 1.685, 5.098], [5.993, 0.391, 6.026], [7.104, 9.873, 10.177], [3.313, 10.477, 11.473], [0.166, 2.249, 5.731], [3.303, 5.57, 6.173], [10.438, 4.863, 12.637], [5.41, 5.811, 7.564], [2.508, 6.942, 6.59], [4.899, 10.295, 11.318], [5.241, 4.001, 10.582], [7.818, 8.772, 9.247], [2.224, 7.022, 8.183], [3.272, 8.268, 6.098], [9.987, 6.098, 7.828], [8.67, 9.215, 6.389], [1.891, 0.118, 5.557], [8.733, 7.872, 10.239], [4.352, 3.371, 7.434], [7.184, 10.16, 12.893], [10.084, 5.055, 5.426], [0.534, 0.724, 6.26], [9.708, 4.463, 9.978], [1.067, 7.062, 5.879], [3.143, 1.58, 11.69], [7.539, 8.804, 16.397], [8.748, 9.251, 8.01], [8.274, 3.358, 5.017], [9.363, 3.619, 7.456], [5.638, 2.512, 8.023], [3.642, 3.911, 10.521], [6.352, 9.655, 11.63], [3.352, 4.09, 16.73], [0.394, 4.569, 11.078], [4.597, 10.316, 5.458], [0.81, 0.624, 7.89], [6.348, 6.304, 8.764], [2.606, 2.645, 10.62], [2.673, 5.575, 16.621], [2.168, 0.381, 8.78], [7.698, 5.417, 8.759], [5.996, 8.001, 11.75], [1.459, 5.657, 10.516], [0.193, 7.507, 18.604], [0.141, 8.817, 20.325], [8.721, 6.659, 18.925], [1.929, 0.816, 23.55], [3.869, 7.67, 18.618], [7.052, 5.96, 16.854], [3.678, 7.215, 23.982], [3.678, 10.022, 23.923], [7.177, 10.024, 23.931], [7.18, 1.966, 23.981], [3.679, 4.773, 23.928], [7.222, 9.025, 20.05], [7.17, 3.98, 20.246], [0.337, 6.095, 20.024], [8.919, 4.82, 21.974], [3.488, 0.821, 19.484], [8.927, 7.541, 22.167], [8.928, 0.819, 23.553], [5.427, 10.068, 21.969], [1.504, 5.835, 17.802], [1.79, 3.132, 18.565], [5.466, 10.335, 19.692], [0.109, 3.628, 20.418], [1.929, 6.067, 23.555], [9.283, 9.128, 18.196], [5.391, 8.99, 18.104], [8.918, 10.068, 21.969], [1.706, 8.907, 15.026], [7.176, 4.775, 23.936], [5.428, 4.819, 21.974], [5.43, 0.818, 23.554], [3.423, 6.049, 19.765], [5.203, 4.917, 19.922], [8.766, 4.966, 14.852], [3.678, 1.963, 23.981], [0.179, 3.404, 22.455], [1.878, 10.101, 19.882], [1.825, 4.698, 19.798], [1.926, 4.815, 21.972], [9.513, 10.358, 15.636], [3.68, 8.653, 22.452], [1.929, 2.289, 22.163], [5.429, 7.54, 22.169], [1.926, 10.064, 21.968], [2.423, 2.972, 15.103], [9.097, 4.882, 19.886], [0.176, 10.023, 23.92], [0.179, 7.215, 23.981], [8.912, 3.688, 18.295], [0.295, 0.734, 19.423], [0.179, 8.652, 22.451], [5.555, 1.172, 17.964], [7.179, 3.409, 22.458], [8.828, 10.406, 19.773], [7.18, 7.217, 23.983], [3.679, 3.404, 22.454], [10.039, 7.705, 16.456], [7.151, 2.57, 18.505], [0.18, 1.964, 23.98], [8.927, 6.069, 23.558], [5.431, 2.291, 22.169], [5.737, 6.681, 19.168], [7.143, 7.54, 18.054], [5.43, 6.068, 23.559], [8.929, 2.292, 22.167], [0.177, 4.773, 23.926], [3.805, 8.932, 20.331], [3.669, 2.452, 18.193], [3.648, 3.579, 20.325], [1.928, 7.538, 22.165], [2.731, 1.669, 16.603], [7.178, 8.658, 22.455], [0.395, 3.268, 15.175], [8.968, 2.432, 13.253], [9.64, 0.264, 13.184], [5.812, 3.896, 12.066], [4.336, 10.347, 14.958], [0.59, 7.087, 14.39], [8.467, 1.045, 18.05], [2.682, 10.175, 14.394], [2.054, 5.424, 15.129], [7.237, 4.633, 15.75], [10.488, 2.081, 17.45], [4.709, 6.918, 11.449], [9.95, 10.148, 11.056], [5.37, 3.678, 18.396], [3.729, 6.77, 16.852], [6.237, 0.283, 15.847], [7.078, 1.127, 20.099], [9.712, 3.787, 13.944], [6.022, 4.908, 14.515], [7.125, 2.971, 16.331], [1.802, 1.195, 14.191], [1.974, 8.621, 18.461]]}, "structure_after_r2SCAN": {"cell_angstrom": [10.5, 10.5, 29.0], "elements": "O Si O O O O O O O O O O O Si Si Si O O Si Si O O O O Si Si O Si Si O Si O Si O O O O Si O Si Si O O O Si O O O O O Si O O O O O O O Si O Si O Si O O Si Si Si Si O O O Hf O O Hf Hf O O O O O O O O O O O O Hf O O O Hf O Hf O O O O O O Hf O Hf O O Hf Hf Hf O O Hf O O O Hf Hf O O O O Hf O Hf Hf O Hf O Hf O Hf O O Hf Hf O O O Hf O O O Hf O O La O O La O Ge O Ge La Ge O O O La O Ge O O O O", "tags": "0110011100010000110011011111000110010011100000101001011000011110001100111112112222211121222111121121222111221121222211221121212211222112221112121111111111111111111111", "positions_angstrom": [[9.02, 7.674, 5.898], [8.824, 8.929, 15.988], [3.342, 7.547, 10.438], [6.569, 7.898, 8.508], [5.704, 0.952, 7.55], [3.216, 3.674, 13.271], [4.085, 6.075, 12.662], [2.537, 1.935, 9.156], [7.184, 9.766, 5.96], [5.627, 4.313, 5.332], [6.888, 3.154, 7.217], [1.189, 3.188, 11.121], [9.786, 10.264, 5.858], [10.114, 6.482, 6.236], [3.222, 9.884, 6.178], [6.782, 3.162, 5.589], [10.193, 8.299, 12.491], [2.537, 9.663, 12.764], [4.653, 4.762, 6.598], [9.652, 3.538, 5.873], [5.516, 5.72, 10.145], [0.726, 8.079, 9.998], [3.261, 10.345, 7.73], [5.876, 2.932, 9.58], [4.543, 4.565, 13.209], [1.913, 7.059, 9.767], [2.297, 10.084, 10.157], [10.011, 8.635, 10.92], [9.175, 4.836, 8.495], [6.327, 1.685, 5.098], [5.993, 0.391, 6.026], [7.024, 9.914, 10.119], [3.182, 10.426, 11.491], [0.166, 2.249, 5.731], [3.303, 5.57, 6.173], [10.267, 4.926, 12.505], [5.41, 5.811, 7.564], [2.508, 6.942, 6.59], [4.728, 10.085, 11.236], [5.185, 4.024, 10.537], [7.789, 8.799, 9.238], [2.224, 7.022, 8.183], [3.272, 8.268, 6.098], [9.987, 6.098, 7.828], [8.67, 9.215, 6.389], [1.891, 0.118, 5.557], [8.675, 7.902, 10.252], [4.352, 3.371, 7.434], [6.968, 10.262, 12.834], [10.084, 5.055, 5.426], [0.534, 0.724, 6.26], [9.735, 4.426, 9.928], [1.067, 7.062, 5.879], [3.199, 1.552, 11.614], [7.21, 8.623, 15.837], [8.748, 9.251, 8.01], [8.274, 3.358, 5.017], [9.363, 3.619, 7.456], [5.638, 2.512, 8.023], [3.598, 3.933, 10.39], [6.251, 9.648, 11.545], [2.849, 4.077, 16.342], [0.383, 4.59, 11.045], [4.597, 10.316, 5.458], [0.81, 0.624, 7.89], [6.348, 6.304, 8.764], [2.609, 2.644, 10.601], [2.078, 5.501, 16.252], [2.168, 0.381, 8.78], [7.698, 5.417, 8.759], [6.049, 7.973, 11.684], [1.456, 5.703, 10.536], [-0.273, 7.342, 18.176], [-0.383, 8.691, 19.845], [8.271, 6.558, 18.503], [1.432, 0.683, 23.049], [3.427, 7.578, 18.145], [6.672, 5.838, 16.57], [3.181, 7.082, 23.481], [3.181, 9.889, 23.421], [6.68, 9.891, 23.429], [6.682, 1.832, 23.48], [3.181, 4.639, 23.426], [6.759, 8.861, 19.524], [6.675, 3.83, 19.774], [-0.13, 5.942, 19.609], [8.421, 4.686, 21.473], [2.976, 0.669, 18.932], [8.43, 7.407, 21.665], [8.43, 0.685, 23.051], [4.93, 9.934, 21.468], [0.912, 5.631, 17.405], [1.336, 2.897, 18.05], [4.989, 10.222, 19.179], [-0.382, 3.47, 19.906], [1.431, 5.934, 23.054], [8.816, 8.928, 17.674], [4.942, 8.871, 17.622], [8.42, 9.935, 21.467], [1.734, 9.486, 15.273], [6.679, 4.642, 23.435], [4.93, 4.686, 21.472], [4.932, 0.684, 23.053], [2.935, 5.881, 19.161], [4.724, 4.802, 19.405], [8.097, 4.944, 14.369], [3.181, 1.83, 23.479], [-0.318, 3.27, 21.953], [1.394, 9.965, 19.39], [1.337, 4.5, 19.295], [1.429, 4.681, 21.471], [9.141, 10.338, 15.246], [3.183, 8.52, 21.95], [1.432, 2.155, 21.662], [4.931, 7.407, 21.668], [1.428, 9.93, 21.466], [1.889, 3.18, 14.655], [8.615, 4.77, 19.412], [-0.321, 9.889, 23.419], [-0.318, 7.082, 23.479], [8.425, 3.552, 17.848], [-0.203, 0.568, 18.922], [-0.318, 8.519, 21.949], [5.088, 1.075, 17.582], [6.681, 3.275, 21.956], [8.373, 10.227, 19.28], [6.683, 7.083, 23.482], [3.182, 3.271, 21.953], [9.903, 7.709, 15.856], [6.668, 2.409, 18.113], [-0.317, 1.83, 23.478], [8.43, 5.936, 23.056], [4.934, 2.157, 21.667], [5.258, 6.575, 18.672], [6.716, 7.527, 17.625], [4.932, 5.935, 23.057], [8.431, 2.159, 21.665], [-0.32, 4.64, 23.424], [3.321, 8.8, 19.834], [3.265, 2.298, 17.648], [3.182, 3.443, 19.813], [1.431, 7.404, 21.664], [2.454, 1.617, 15.919], [6.681, 8.524, 21.953], [-0.173, 3.222, 14.862], [8.689, 2.546, 12.761], [9.604, 0.499, 12.9], [5.611, 3.995, 12.07], [4.305, 10.886, 14.434], [1.163, 7.642, 14.116], [7.948, 0.862, 17.571], [2.556, 10.699, 14.406], [1.453, 5.354, 14.761], [6.785, 4.514, 15.48], [9.95, 1.955, 17.002], [4.687, 7.0, 11.348], [9.848, 10.221, 10.807], [4.93, 3.581, 17.863], [2.995, 6.819, 16.309], [6.328, 0.381, 15.141], [6.636, 0.967, 19.672], [9.268, 3.907, 13.611], [5.259, 4.714, 14.615], [6.81, 2.79, 15.918], [1.416, 1.414, 13.679], [1.485, 8.448, 18.055]]}, "run_times": ["melt and quench of 2 cells with the learned potential PET-MAD, 64 runs (166 atoms): 2,904 to 7,029 s each on 4 vCPUs (AMD EPYC, Intel Xeon).", "r²SCAN relaxation, 128 runs (166 atoms): 100 to 1,535 s each on 16 vCPUs (AMD EPYC, Intel Xeon).", "HSE06 single point, 4 runs (166 atoms): 404 to 807 s each on 16 vCPUs (AMD EPYC, Intel Xeon)."]}